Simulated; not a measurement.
{"formula": "C16H14Cu2I2N4S2", "space_group": "P2_1/c", "property": "refractive index and optical absorption", "method": {"name": "r²SCAN+rVV10 by independent particles, moved to HSE06's gap, without excitons, local fields, phonons or spin–orbit coupling", "program": "dft", "known_error": "In our tests on 54 crystals with direct gaps over 1.2 eV, it missed the refractive index measured below the gap by 3% on average, while Abbe numbers were about a quarter too high, and absorption near the edge was often only half the measured."}, "notes": ["Local fields would lower the index and the absorption most for light polarised perpendicular to its chains. If p, d or f levels of I form a band edge, spin–orbit coupling mixes them, which can brighten a weak or forbidden transition, though not one that parity forbids, and can shrink the spread between polarisations.", "The onsets share the error of HSE06's gap. In our tests on 80 compounds of Cu or Ag, HSE06 missed the measured gap by 0.35 eV on average, and was usually too narrow.", "The remaining notes are on the crystal's structure and ground state.", "r²SCAN binds monovalent Cu in halides too weakly against divalent Cu and the metal, by 0.3 to 0.5 eV for each Cu atom in our tests against measurement. So it makes the real CuCl, CuBr and CuI unstable, and halides with less Cu too stable.", "r²SCAN+rVV10 puts Cu's and Ag's filled d levels too high, so such a compound's gap is typically 0.6 to 1.1 eV too narrow, and can close."], "caution": "Some of these results are doubtful; see the notes after them.", "values": {"refractive_index_at_long_wavelengths": 1.99, "electronic_permittivity": 3.94, "refractive_index_at_589_nm": 2.08, "refractive_index_at_589_nm_by_polarisation": {"at 37° from a": 1.97, "along b": 2.1, "at 33° from c": 2.17}, "birefringence_at_long_wavelengths": 0.204, "birefringence_at_589_nm": 0.199, "abbe_number": null, "onset_of_direct_absorption_at_1_per_μm_eV": 2.58, "onset_above_band_gap_eV": 0.06, "onset_of_direct_absorption_at_10_per_μm_eV": 4.03, "direct_absorption_at_589_nm_per_μm": 0, "efficiency_of_an_ideal_solar_cell_0.5_μm_thick_by_direct_absorption_percent": 10.5}, "structure": {"cell": {"a": 4.3, "b": 16.997, "c": 12.667, "beta": 93.12}, "sites": [["Cu", "4e", 0.2017, 0.0974, 0.4629], ["C", "4e", 0.089, 0.0221, 0.1027], ["C", "4e", 0.1124, 0.7487, 0.2578], ["C", "4e", 0.1209, 0.6312, 0.8515], ["C", "4e", 0.1231, 0.0387, 0.9157], ["C", "4e", 0.1413, 0.239, 0.5909], ["C", "4e", 0.2189, 0.6744, 0.7672], ["C", "4e", 0.2146, 0.0617, 0.0184], ["C", "4e", 0.4553, 0.1243, 0.0389], ["N", "4e", 0.0665, 0.1621, 0.578], ["N", "4e", 0.0639, 0.2159, 0.1706], ["H", "4e", 0.1717, 0.7115, 0.1922], ["H", "4e", 0.1549, 0.0402, 0.1829], ["H", "4e", 0.1889, 0.5704, 0.8641], ["H", "4e", 0.2213, 0.0677, 0.8489], ["H", "4e", 0.3681, 0.6486, 0.7105], ["H", "4e", 0.3359, 0.6108, 0.5029], ["H", "4e", 0.5222, 0.1293, 0.1228], ["S", "4e", 0.3595, 0.223, 0.9903], ["I", "4e", 0.335, 0.5538, 0.1326]], "relaxed_in": "r²SCAN+rVV10", "starting_structure": "a measured one from the Crystallography Open Database"}, "ground_state": {"method": "r²SCAN+rVV10", "program": "dft", "energy_above_hull_meV_per_atom": 251, "magnetic_order": "none"}, "notes_on_the_results": {"notes": ["Every transition is moved up by 1.03 eV, which makes the least direct gap 2.53 eV, as in HSE06. That is also its band gap, to within 0.02 eV.", "The transition across r²SCAN+rVV10's least direct gap, at Γ, is forbidden or nearly so: its Kane energy 2|p|²/m is under 0.01 eV. The first transition at that point whose mean Kane energy is 1 eV or more lies 1.80 eV higher.", "Some polarisation reaches 1 per μm at 2.56 eV, and at 3.14 eV all of them do, a spread of 0.58 eV. The first polarisation lies at 46° from a and the last at 4° from a, 50° apart.", "Up to 10 eV, the mean ε₂, smoothed by 0.1 eV, has 5 peaks, of which the lowest in energy and the most prominent are 0.64 at 2.7 eV, 5.1 at 5.3 eV, 3.2 at 6.1 eV and 3.7 at 6.7 eV.", "The mean index rises by 0.1733 from 656 to 486 nm, for an Abbe number of 6.3, which doesn't count, since the crystal absorbs at or near those wavelengths.", "Sunlight (AM1.5G) offers 5.9 mA/cm² above the band gap of 2.52 eV, of which a film 500 nm thick on a mirror, with no reflection at its front, absorbs 5.1. With only the radiative loss of a perfect absorber with that gap, a film's efficiency would be 10.5%.", "Spin–orbit coupling, which is left out, narrows the least direct gap by 0.06 eV, and may move the onsets by as much."]}, "run_times": {"this_property": ["HSE06 single point with band energies (80 atoms, 6 k-points, bands at 5 k-points): 45 s on 32 vCPUs (AMD EPYC).", "r²SCAN+rVV10 single point with independent-particle optics (80 atoms, 20 k-points, 10-point k-mesh for the optics, 393 bands, k·p interpolation between the k-points): 76 s on 16 vCPUs (AMD EPYC).", "r²SCAN+rVV10 single point with independent-particle optics (80 atoms, 20 k-points, 1 k-point for the optics, 98 empty bands): 61 s on 16 vCPUs (AMD EPYC).", "Together these used 61 vCPU-minutes."]}}